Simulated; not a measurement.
{"formula": "Fe3Si", "space_group": "Pm-3m", "property": "magnetocrystalline anisotropy and orbital moments", "method": {"name": "r²SCAN with spin–orbit coupling, by second variation with a local stand-in for r²SCAN's exchange–correlation kernel in the spins' response", "program": "dft", "known_error": "We haven't tested its orbital moments against measurements."}, "notes": ["Orbital moments are means over a site's atoms, within atomic spheres, in second variation, and positive where parallel to the atom's spin.", "The finest k-mesh has 864 points, with 39 empty bands and a smearing of 0.1 eV.", "The remaining notes are on the crystal's structure and ground state.", "r²SCAN puts the magnetic metals Cr, Fe and Co too low in energy beside many of their compounds, so one that has been made can seem unstable, most of all where that element is among its competing phases.", "r²SCAN can give a metal moments that are too large, or that the real one lacks, and can choose the wrong order."], "caution": "The crystal's structure or ground state is in some doubt; see the notes after the results.", "structure": {"cell": {"a": 3.597}, "sites": [["Fe", "3c", 0, 0.5, 0.5], ["Si", "1a", 0, 0, 0]], "relaxed_in": "r²SCAN", "starting_structure": "a calculated one from the Alexandria database"}, "values": {"anisotropy_constant_MJ_per_m3": null, "spin_magnetisation_T": 1.9, "orbital_moments_μB": {"spins along a": {"Fe": 0.043, "Si": 0.002}}}, "measured": ["Measured on Fe3Si (Fm-3m): saturation magnetisation 1.24 T."], "ground_state": {"method": "r²SCAN", "program": "dft", "energy_above_hull_meV_per_atom": 14, "magnetic_order": "ferromagnetic"}, "notes_on_the_results": {"notes": ["Spin–orbit coupling is added to the collinear state by second variation. In r²SCAN the spin moments within atomic spheres are Fe 2.65, Si −0.15 μB.", "The crystal and its order are cubic, so to second order in the coupling no direction is favoured. The fourth-order constant that is left isn't calculated. In a metal it is usually some hundredths of a MJ/m³, but can be much more where an atom has a large orbital moment.", "The remaining notes are on the crystal's structure and ground state.", "The crystal's relaxation moved far from the starting structure.", "The crystal's relaxation began in space group P4/mmm with 4 atoms in the primitive cell, and ended within 0.03 Å of the higher symmetry of space group Pm-3m.", "The crystal lies 14 meV per atom above another structure of this formula, one from our own calculations in space group Pm-3n."]}, "run_times": {"this_property": ["r²SCAN single point with force-theorem magnetic anisotropy (4 atoms, 864 k-points, spin-polarised): 16 s on 4 vCPUs (AMD EPYC)."]}}